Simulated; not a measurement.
{"formula": "KPb2IO6", "space_group": "P2_1/c", "property": "band gap", "method": {"name": "HSE06, without phonons or spin–orbit coupling, but for the values that name the coupling", "program": "dft", "known_error": "In our tests on crystals other than halides to which it gave 4 to 6 eV, HSE06 missed 14 measured band gaps by 0.4 eV on average, nearly always too narrow, and 28 edges of absorption by as much, either way."}, "notes": ["The change that spin–orbit coupling makes to the gap is from HSE06 made self-consistent with it.", "In our tests on five halides of Tl or Pb, HSE06's gap with the coupling was 0.4 to 1.0 eV narrower than the measured one.", "Coordinates of k are in the reciprocal axes of the conventional cell."], "structure": {"cell": {"a": 5.617, "b": 6.734, "c": 10.213, "beta": 122.97}, "sites": [["K", "2a", 0, 0, 0], ["Pb", "4e", 0.2172, 0.0578, 0.7274], ["I", "2d", 0.5, 0, 0.5], ["O", "4e", 0.2093, 0.1483, 0.4986], ["O", "4e", 0.2453, 0.7146, 0.9135], ["O", "4e", 0.3732, 0.0908, 0.2969]], "relaxed_in": "r²SCAN", "starting_structure": "a calculated one from the Alexandria database"}, "values": {"band_gap_eV": 4.26, "gap_type": "indirect", "valence_top_at": "zone-boundary point k = (0.5, 0, 0)", "conduction_bottom_at": "zone-boundary point k = (0.5, 0.5, −0.5)", "least_direct_gap_eV": 4.42, "least_direct_gap_at": "zone-boundary point k = (0.5, 0.5, −0.5)", "band_gap_with_spin_orbit_eV": 4.11, "least_direct_gap_with_spin_orbit_eV": 4.27}, "ground_state": {"method": "r²SCAN", "program": "dft", "energy_above_hull_meV_per_atom": 0, "band_gap_eV": 3.41, "band_gap_with_spin_orbit_eV": 3.29, "magnetic_order": "none"}, "run_times": {"this_property": ["HSE06 single point with band energies, 2 runs (20 atoms): 15 s (12 k-points, bands at 3 k-points) and 33 s (24 k-points, bands at 7 k-points) on 16 vCPUs (AMD EPYC).", "HSE06+SOC single point with band energies (20 atoms, 12 k-points, bands at 3 k-points): 43 s on 32 vCPUs (AMD EPYC).", "Together these used 36 vCPU-minutes."]}}